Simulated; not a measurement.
{"formula": "MgGeN2", "space_group": "I-42d", "property": "point defect", "of": {"defect": "Al on Ge's site"}, "method": {"name": "HSE06 supercell at one k-point, with the atoms held where r²SCAN left them after a search in PBEsol, and corrected for its size", "program": "VASP 6.6.1, with our DFT code for the band gap and the permittivities, and pydefect 0.10.1 for the correction", "known_error": "Only two deep acceptors' levels were checked, which were 0.06 and 0.13 eV deeper than measured; it binds localised holes less deeply than our study in r²SCAN, by up to 2 eV in the widest gaps."}, "notes": ["Charges from +3 to −1 were calculated, in a supercell of 80 atoms whose images lie 9.8 Å apart. There, at one mean-value k-point, away from Γ, VASP relaxed 15 defect structures with PBEsol, and then, with r²SCAN, the best at each charge that the defect held. A relaxation stops, often at its first step in the second functional, once it is predicted to gain under 4 meV more in the first or 8 meV in the second, and that gain is counted. One that runs out of steps may have up to 50 meV left. The size correction (after Kumagai and Oba) uses a static permittivity of 8.3 to 9.7 by axis.", "Only the nearest neighbours are listed, so longer bonds may be left out.", "The remaining notes are on the crystal's structure and ground state.", "The gap in r²SCAN is typically 20 to 30% too narrow, by our tests."], "caution": "Some of these results are doubtful; see the notes after them.", "values": {"host_band_gap_eV": 3.96, "stable_charges": [0, -1], "further_charges_may_be_stable": true, "transition_levels": [{"charges": "0/-1", "above_valence_band_eV": 0.55, "below_conduction_band_eV": 3.41}]}, "structure": {"cell": {"a": 4.681, "c": 8.559}, "sites": [["Mg", "4a", 0, 0, 0], ["Ge", "4b", 0, 0, 0.5], ["N", "8d", 0.2889, 0.25, 0.125]], "relaxed_in": "r²SCAN", "starting_structure": "a calculated one from the Alexandria database"}, "ground_state": {"method": "r²SCAN", "program": "our DFT code", "energy_above_hull_meV_per_atom": 27, "magnetic_order": "none"}, "notes_on_the_results": {"notes": ["VASP then ran HSE06 on three of the defect's structures and on the perfect cell, with the atoms held. Those are the states that were stable in r²SCAN or might become so, and the hybrid hasn't tested any other charge. The valence-band top is the perfect cell's highest level, moved by r²SCAN's step from its k-point to the true top, and the gap of 4.0 eV is HSE06's by our DFT code.", "As the Fermi level rises through the gap, the defect's charge goes from 0 to −1. (0/−1) lies 0.55 eV above the valence-band top and 3.41 eV below the conduction-band bottom. No positive state was found to be stable in the gap (but no starting structure put a second hole into the first one's distortion).", "Counting from the valence-band top, the study from r²SCAN's energies, in the same gap, has (0/−1) at 0.82 eV. That study's energy at a charge of 0 isn't plain r²SCAN's, whose self-interaction tends to spread a carrier. The trapped hole's energy is taken from its orbital, as calculated in the same structure without that carrier.", "At a charge of −1, it has 4 N at 1.87 Å, where Ge had 4 N at 1.87 Å. At a charge of 0, with one unpaired electron and 63% of the atoms' spin on one N, it has 4 N at 1.86 to 1.93 Å, where Ge had 4 N at 1.87 Å.", "At a charge of +2, HSE06 leaves a force of 0.7 eV/Å, net of any in the perfect cell, on an atom of a localised state that misses being stable by 0.00 eV, so that state might gain up to some tenths of an eV by relaxing. With self-interaction taken out, the study in r²SCAN traps a hole 0.82 eV from the valence-band top, at a charge of 0. Methods can differ by half an eV or more on such a carrier, even on one structure.", "HSE06 often makes so wide a gap too narrow, by a few tenths of an eV or, in the widest, by over 2 eV, so levels may lie further from one edge or both than is given, and one just inside the true gap may be missed.", "The remaining notes are on the crystal's structure and ground state.", "The crystal lies 27 meV per atom above another structure of this formula, one from the Materials Project in space group Pna2_1."]}, "run_times": {"this_property": ["Our DFT code, r²SCAN single point (8 atoms, 5×5×5 k-mesh): 5 s on 4 vCPUs (AMD EPYC).", "Our DFT code, HSE06 single point with band energies (8 atoms, 75 k-points, bands at 2 k-points): 18 s on 16 vCPUs (AMD EPYC).", "Our DFT code, r²SCAN single point with band energies (8 atoms, 6×6×6 k-mesh, bands at 4 k-points): 6 s on 4 vCPUs (AMD EPYC).", "Our DFT code, r²SCAN DFPT Γ-point phonons, permittivity and Born charges with their ground state (8 atoms, 5×5×5 k-mesh, further k-points of its own for the field's response): 35 s on 4 vCPUs (AMD EPYC).", "pydefect, finite-size charge corrections, 22 runs: 2 to 4 s each on 4 vCPUs, summing to 53 s.", "Its runs, timed or not, include those on the perfect crystal, and the semilocal search for the defect's structures."]}}